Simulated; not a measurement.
{"formula": "PaOBr", "space_group": "P2/m", "property": "band gap", "method": {"name": "HSE06, without phonons or spin–orbit coupling", "program": "dft", "known_error": "We have no test on such magnets, and in our tests on four magnetic dioxides of actinides HSE06 missed the measured gap by 0.3 eV on average."}, "notes": ["Whether the gap is direct is judged in the zone of the magnetic cell, which is twice as large as the crystal's primitive cell and folds its bands.", "Spin–orbit coupling, which is left out, splits a partly filled f shell, and may change this gap markedly.", "The remaining notes are on the crystal's structure and ground state.", "Few compounds of Pa have been made, so a missing competing phase is likelier than usual.", "A partly filled 5f shell has several states in r²SCAN, and a calculation can end in one that is up to 0.1 eV per atom above the lowest, with another gap and another ranking of the magnetic orders. An order of the 5f electrons can distort a crystal far more here than it really does: in our tests it strained a cubic one by 3.5%.", "r²SCAN puts the filled 5f levels of protactinium too high and the empty ones too low, so the real gap may be much wider than r²SCAN's, as it was by 1.5 to 2 eV in our tests of three dioxides.", "r²SCAN+rVV10 can choose the wrong magnetic order, or give one to a crystal that really has none."], "caution": "The crystal's structure or ground state is in some doubt; see the notes after the results.", "structure": {"cell": {"a": 6.799, "b": 3.928, "c": 10.237, "beta": 103.32}, "sites": [["Pa", "2m", 0.1194, 0, 0.3638], ["Pa", "2n", 0.3713, 0.5, 0.636], ["O", "2m", 0.2027, 0, 0.6076], ["O", "2n", 0.3071, 0.5, 0.3995], ["Br", "2m", 0.385, 0, 0.1578], ["Br", "2n", 0.1119, 0.5, 0.8462]], "relaxed_in": "r²SCAN+rVV10", "starting_structure": "a calculated one from the Alexandria database"}, "values": {"band_gap_eV": 1.06, "gap_type": "direct", "least_direct_gap_eV": 1.06, "band_gap_with_spin_orbit_eV": null, "sizes_of_the_largest_moments_within_atomic_spheres_μB": {"Pa": 0.79}}, "ground_state": {"method": "r²SCAN+rVV10", "program": "dft", "energy_above_hull_meV_per_atom": 11, "band_gap_eV": 0.27, "band_gap_with_spin_orbit_eV": 0.23, "magnetic_order": "antiferromagnetic"}, "notes_on_the_results": {"notes": ["HSE06 with spin–orbit coupling isn't set up here for magnets. The change that the coupling makes in r²SCAN+rVV10 would leave a gap of 1.03 eV, but what it does to this partly filled shell there needn't hold in HSE06.", "The remaining notes are on the crystal's structure and ground state.", "The crystal's relaxation moved far from the starting structure.", "The crystal's relaxation began in space group C2/m with 6 atoms in the primitive cell, and didn't keep that symmetry.", "Learned potentials relaxed some other structures of this formula and put them higher, and DFT didn't calculate them, so one may still be lower.", "The ground state's moments on protactinium are the spins alone, without the orbital moments that spin–orbit coupling brings. The real moments on protactinium, and their order, may be quite different, or they may vanish.", "Against the structure on which the magnetic orders were first compared, the lowest one's relaxation shifts atoms by up to 0.06 Å.", "The starting and relaxed structures are both distorted forms of one more symmetric crystal, but about different axes of it. The given structure, and any values by direction, are those of one domain of that distortion. A mixture of domains, or warmth, could average the distortion out."]}, "run_times": {"this_property": ["HSE06 single point with band energies, 3 runs (24 atoms, 16 k-points, spin-polarised): from 34 min (bands at 7 k-points) to 68 min (bands at 6 k-points) on 32 vCPUs (Intel Xeon), summing to 2.5 h.", "PBEsol+U single point, with its SCF unconverged, 2 runs (24 atoms, 6 k-points, spin-polarised): 7.0 to 13 min each on 4 vCPUs (AMD EPYC).", "PBEsol+U single point (24 atoms, 6 k-points, spin-polarised): 6.4 min on 16 vCPUs (Intel Xeon).", "PBEsol+U single point (24 atoms, 6 k-points, spin-polarised): 26 s on 4 vCPUs (AMD EPYC).", "PBEsol+U search for the lowest filling of the orbitals (24 atoms, 6 k-points, spin-polarised, light settings): 11 min on 4 vCPUs (AMD EPYC).", "Together these used 85 vCPU-hours."]}}